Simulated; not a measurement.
{"formula": "YHg2", "space_group": "P6/mmm", "property": "a calculation that gave no result", "of": {"calculation": "magnetocrystalline anisotropy", "settings": {"functional": "r2SCAN", "self-consistent": false}}, "method": {"name": "magnetocrystalline anisotropy, for the crystal as relaxed in r²SCAN", "program": "dft"}, "caution": "The crystal's structure or ground state is in some doubt; see the notes after the results.", "structure": {"cell": {"a": 4.867, "c": 3.487}, "sites": [["Y", "1a", 0, 0, 0], ["Hg", "2d", "1/3", "2/3", 0.5]], "relaxed_in": "r²SCAN", "starting_structure": "a measured one from the Crystallography Open Database"}, "ground_state": {"method": "r²SCAN", "program": "dft", "energy_above_hull_meV_per_atom": 8, "magnetic_order": "ferromagnetic"}, "notes_on_the_results": {"notes": ["The anisotropy is not settled, since the spins' response to spin–orbit coupling could not be solved.", "The remaining notes are on the crystal's structure and ground state.", "Learned potentials relaxed some other structures of this formula and put them higher, and DFT didn't calculate them, so one may still be lower.", "DFT often gives a metal weak moments that the real one lacks, so this one's may not be real."]}, "run_times": {"this_calculation": ["r²SCAN single point with force-theorem magnetic anisotropy, stopped by an error (3 atoms, 704 k-points, spin-polarised): 10 s on 16 vCPUs (AMD EPYC)."]}}